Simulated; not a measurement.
{"formula": "Pb3CdSe4", "space_group": "R-3m", "property": "orbital make-up of the electronic states", "method": {"name": "r²SCAN+rVV10, with Löwdin's projections of the states", "program": "our DFT code", "known_error": "In our tests on 61 crystals, our DFT code and VASP agreed within 0.05 eV on a centre and 1 point on a share nine times in ten, but another choice of orbitals often changes a share by 10 to 60% of itself, and typically moves a centre by 0.1 eV, or by 0.3 for an early metal's d and 0.7 for a metal's p."}, "notes": ["Our DFT code projects the states on free atoms' orbitals, made orthogonal by Löwdin's method, and our own script averages over energy, so counts and shares are approximate.", "A shell's centre is the mean energy of the middle 80% of its filled states, over all its element's atoms, and its marks are the means around their 10% and 90% points. Its count includes its share of the bonds, so a formally empty shell has one too.", "In our tests against measurement (in arXiv:1505.05245 and arXiv:2007.11150), r²SCAN put the d states of Zn and Cd 1.6 to 3.2 eV too high.", "Energies are from the valence-band top, and states are counted down to −17 eV. A shell may have gaps between its marks, so its centre is a mean and needn't be a level. Weight in a distant band can pull a mark far out, and the centre too.", "The shares of the highest filled and the lowest empty state are means over any states that are degenerate with them. Those within 0.3 eV can differ, since a flatter band nearby can outweigh that state.", "The rest of the states lies in shells that aren't named, such as most elements' outer s, or in no orbital, as between the atoms. Most metals' empty p shells aren't projected on, so their neighbours' counts and shares take in part of that weight.", "These states are calculated without spin–orbit coupling, which would split Pb 6p and Se 4p, and could mix or swap the make-up of the band edges.", "The remaining notes are on the crystal's structure and ground state.", "The ground state's two gaps alone don't show whether spin–orbit coupling has inverted the bands.", "Without spin–orbit coupling, the gap in r²SCAN+rVV10 of a compound of Pb, Bi or Po can be far wider than the real one, as it is in PbTe and Bi₂Te₃.", "With spin–orbit coupling a gap in r²SCAN+rVV10 is usually too narrow, unless the bands are inverted, so it needn't be nearer the real one than the gap without."], "structure": {"cell": {"a": 4.254, "c": 41.699}, "sites": [["Pb", "3a", 0, 0, 0], ["Pb", "6c", 0, 0, 0.2466], ["Cd", "3b", 0, 0, 0.5], ["Se", "6c", 0, 0, 0.1307], ["Se", "6c", 0, 0, 0.3768]], "relaxed_in": "r²SCAN+rVV10", "starting_structure": "a calculated one from the Materials Project"}, "values": {"filled_shells": {"Pb 6s": {"electrons_per_atom": 1.9, "centre_eV": -7.69, "lower_mark_eV": -9.9, "upper_mark_eV": -1.7}, "Pb 6p": {"electrons_per_atom": 1.6, "centre_eV": null, "lower_mark_eV": null, "upper_mark_eV": -1.7}, "Cd 4d": {"electrons_per_atom": 10.0, "centre_eV": -8.78, "lower_mark_eV": -9.0, "upper_mark_eV": -8.5}, "Se 4p": {"electrons_per_atom": 4.7, "centre_eV": -2.7, "lower_mark_eV": -5.7, "upper_mark_eV": -1.1}}, "shares_within_0.3_eV_of_the_valence_band_top_percent": {"Se 4p": 68, "Pb 6s": 22, "Pb 6p": 7, "the rest": 3}, "shares_within_0.3_eV_of_the_conduction_band_bottom_percent": {"Pb 6p": 61, "Se 4p": 10, "the rest": 28}, "shares_of_the_highest_filled_state_percent": {"Se 4p": 72, "Pb 6s": 24, "Pb 6p": 2, "the rest": 3}, "shares_of_the_lowest_empty_state_percent": {"Pb 6p": 66, "Se 4p": 2, "the rest": 32}}, "ground_state": {"method": "r²SCAN+rVV10", "program": "our DFT code", "energy_above_hull_meV_per_atom": 24, "magnetic_order": "none"}, "notes_on_the_results": {"notes": ["Part of Pb 6p lies far down, among the s bands, which pull its lower mark down to −13.0 eV, and can pull its centre too, which comes out at −4.35 eV, so neither is given as a value."]}, "run_times": {"this_property": ["Our DFT code, r²SCAN+rVV10 single point with density of states (8 atoms, 7×7×7 k-mesh, 15×15×15 k-mesh for the density of states): 41 s on 16 vCPUs (Intel Xeon)."]}}